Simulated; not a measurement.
{"fragment": "ZnBr", "formula": "ZnBr", "face": "Mo(110)", "about": "Part of a network of reactions for the thermal atomic layer deposition of Mo on itself. The slab was cut from the crystal at rev-vdW-DF2's lattice (a = 3.149 Å), and is 6.7 Å thick, with its lowest 50% of atoms held. In rev-vdW-DF2's tests of this slab with Cl, CO and an adatom, a finer k-mesh than the energies' moved an energy of adsorption by up to 0.03 eV (1.5%), a wider cell (where the site was the same) by 0.02 eV (0.8%), and more held layers by 0.02 eV (0.9%), where the percentages are of those energies' mean size. ", "method": "Plane-wave PAW DFT. rev-vdW-DF2 made the structures and vibrations, from starts that learned potentials proposed, and r²SCAN+rVV10, optB88-vdW and RPBE are single points on those structures. optB88-vdW is close kin to rev-vdW-DF2, so their agreement shows little, and RPBE has no dispersion, so it binds large fragments too weakly. A star marks what is adsorbed. Each fragment is alone in its cell on a clean face, where a film that grows is crowded and rough. Energies are electronic, with no zero-point energy unless they say so. The slab is Mo64, with its lowest 32 atoms held, in a cell of 1.12 nm² by 25 Å, with a dipole correction. Its k-mesh is 2×2 shifted for structures and 3×3 for energies, which are extrapolated from a Gaussian smearing of 0.2 eV. Each energy had a search for lower electronic states. rev-vdW-DF2's also tested for a magnet, and the other methods have spin only where it found one. Free molecules and solids were relaxed in rev-vdW-DF2 too, in cells and meshes of their own, and each method has one cutoff for them and the slab. Atoms count as bonded within 1.22 times the sum of their covalent radii plus 0.1 Å, and hollows of different stacking aren't told apart. Wavenumbers are with the slab held still, so by the reduced mass the stretch of a bond to one of its atoms is too low, by up to about half where that atom is much the lighter.", "search": "The learned potential PET-MAD relaxed 40 starts, which were made by docking it at random sites. It then tried 16 changes to the lowest. Another learned potential relaxed 48 more starts. DFT relaxed 2 of the proposed structures.", "known_errors": ["Against 9 binding energies of H, O and small molecules on Ru, Rh and Ir, derived from measurements, the mean absolute error was 0.33 eV (29% of the mean size) in rev-vdW-DF2, 0.49 (43%) in r²SCAN+rVV10, 0.33 (29%) in optB88-vdW and 0.29 (25%) in RPBE. In rev-vdW-DF2, all of them were too strong. RPBE's error is mostly that of NH₃ and two alkanes, which it binds too weakly or not at all. In rev-vdW-DF2, 7 differences between them of over 0.2 eV (0.61 on average) were 25% off, and 100% had the right sign. So rev-vdW-DF2 missed our pass mark (0.2 eV and 25%, with differences under 50% off and 85% right in sign). Trends between faces are barely tested. No measured case had a halogen, a precursor or a large ligand, or was on Mo or a compound.", "In all 26 whole reactions that were checked against tabulated enthalpies (of metal halides, carbonyls and RuO₄), all four methods put the way from the gaseous precursor to the film too far uphill, by a mean 1.6 to 1.9 eV a molecule (47% to 57% of the mean size). Their spread doesn't show this error, and how it's shared among the steps is unknown.", "A random 75 early fragments were searched again, about three times as hard and from another seed. In rev-vdW-DF2 that found a state over 0.1 eV lower (3% of a mean formation energy) in 6 of them, by at most 0.8 eV. The larger ones among them had had about 50 to 65 starts on PET-MAD, where later ones have 112."], "first_starts_that_became_something_else_on_PET-MAD": {"Zn* + Br*": 30}, "formation_energy_eV": {"reaction": "Zn(solid) + HBr(g) → ZnBr* + 0.5 H2(g)", "rev-vdW-DF2": -2.13, "r²SCAN+rVV10": -2.14, "optB88-vdW": -2.21, "RPBE": -1.72, "range": "0.49 eV, 24% of their mean size (0.08 eV without RPBE)", "signs": "agree"}, "in_rev-vdW-DF2": {"bonded": "Zn to 3 Mo; Br to 1 Mo", "bonds_to_the_slab_Å": {"Zn1–Mo(s)": [2.61, 2.79, 2.79], "Br2–Mo(s)": [2.66]}, "own_bonds_Å": {"Zn1–Br2": 2.54}, "bader_charge_e": -0.41, "bader_charges_e": {"Zn1": 0.1, "Br2": -0.5}, "work_function_eV": {"clean": 4.84, "with_it": 4.72}, "d_band_centre_of_the_bonded_atoms_when_clean_eV": -0.21, "largest_move_of_a_slab_atom_Å": 0.13, "wavenumbers_cm-1": "16i 46 72 100 134 185", "poses_and_their_eV_above_it_on_the_structures_mesh": [["Zn to 3 Mo; Br to 1 Mo", 0.0], ["Zn to 3 Mo", 0.35]], "structure_Å": "Zn1 0.00 0.00 2.12; Br2 -2.03 1.41 2.73; Mo(s) -1.53 -0.92 -0.03; Mo(s) 1.30 -0.92 0.04; Mo(s) 0.36 1.75 -0.03; Mo(s) -2.43 1.72 0.12"}, "run_times": ["a search for a fragment's poses with the learned potential PET-MAD (66 atoms): 89 s on 16 vCPUs (AMD EPYC).", "relaxations with a learned potential, and not DFT (66 atoms): 5 s on one shared H100.", "rev-vdW-DF2 relaxation of a slab, 3 runs (64 to 66 atoms): 29 to 147 s each on 16 vCPUs (AMD EPYC, Intel Xeon).", "rev-vdW-DF2 single point on a slab, with a search for lower electronic states, 3 runs (64 to 66 atoms): 20 to 760 s each on 16 vCPUs (AMD EPYC, Intel Xeon).", "r²SCAN+rVV10 single point on a slab, with a search for lower electronic states, 2 runs (64 to 66 atoms): 166 to 189 s each on 16 vCPUs (AMD EPYC).", "optB88-vdW single point on a slab, with a search for lower electronic states, 2 runs (64 to 66 atoms): 41 to 105 s each on 16 vCPUs (AMD EPYC, Intel Xeon).", "RPBE single point on a slab, with a search for lower electronic states, 2 runs (64 to 66 atoms): 45 to 88 s each on 16 vCPUs (AMD EPYC, Intel Xeon).", "rev-vdW-DF2 force constants of an adsorbate by finite differences in the DFT code (66 atoms): 192 s on 16 vCPUs (AMD EPYC)."]}